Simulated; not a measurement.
{"fragment": "CF3C(O)O", "formula": "C2O2F3", "face": "Ru(0001)", "about": "Part of a network of reactions for the thermal atomic layer deposition of Ru on itself. The slab was cut from the crystal at rev-vdW-DF2's lattice (a = 2.711, c = 4.276 Å), and is 6.4 Å thick, with its lowest 50% of atoms held. In rev-vdW-DF2's tests of this slab with Cl, CO and an adatom, a finer k-mesh than the energies' moved an energy of adsorption by up to 0.01 eV (0.5%), a wider cell (where the site was the same) by 0.01 eV (0.6%), and more held layers by 0.07 eV (3.3%), where the percentages are of those energies' mean size.", "method": "Plane-wave PAW DFT. rev-vdW-DF2 made the structures and vibrations, from starts that learned potentials proposed, and r²SCAN+rVV10, optB88-vdW and RPBE are single points on those structures. optB88-vdW is close kin to rev-vdW-DF2, so their agreement shows little, and RPBE has no dispersion, so it binds large fragments too weakly. A star marks what is adsorbed. Each fragment is alone in its cell on a clean face, where a film that grows is crowded and rough. Energies are electronic, with no zero-point energy unless they say so. The slab is Ru64, with its lowest 32 atoms held, in a cell of 1.02 nm² by 25 Å, with a dipole correction. Its k-mesh is 2×2 shifted for structures and 3×3 shifted for energies, which are extrapolated from a Gaussian smearing of 0.2 eV. Each energy had a search for lower electronic states. rev-vdW-DF2's also tested for a magnet, and the other methods have spin only where it found one. Free molecules and solids were relaxed in rev-vdW-DF2 too, in cells and meshes of their own, and each method has one cutoff for them and the slab. Atoms count as bonded within 1.22 times the sum of their covalent radii plus 0.1 Å, and hollows of different stacking aren't told apart. Wavenumbers are with the slab held still, so by the reduced mass the stretch of a bond to one of its atoms is too low, by up to about half where that atom is much the lighter.", "search": "The learned potential PET-MAD relaxed 112 starts, which were made by docking it at random sites. It then tried 96 changes to the lowest. Another learned potential relaxed 144 more starts. DFT relaxed 4 of the proposed structures.", "known_errors": ["Against 9 binding energies of H, O and small molecules on Ru, Rh and Ir, derived from measurements, the mean absolute error was 0.33 eV (29% of the mean size) in rev-vdW-DF2, 0.49 (43%) in r²SCAN+rVV10, 0.33 (29%) in optB88-vdW and 0.29 (25%) in RPBE. In rev-vdW-DF2, all of them were too strong. RPBE's error is mostly that of NH₃ and two alkanes, which it binds too weakly or not at all. In rev-vdW-DF2, 7 differences between them of over 0.2 eV (0.61 on average) were 25% off, and 100% had the right sign. So rev-vdW-DF2 missed our pass mark (0.2 eV and 25%, with differences under 50% off and 85% right in sign). Trends between faces are barely tested. No measured case had a halogen, a precursor or a large ligand, or was on Mo or a compound.", "A random 75 early fragments were searched again, about three times as hard and from another seed. In rev-vdW-DF2 that found a state over 0.1 eV lower (3% of a mean formation energy) in 6 of them, by at most 0.8 eV. The larger ones among them had had about 50 to 65 starts on PET-MAD, where later ones have 112."], "formation_energy_eV": {"reaction": "2 H2O(g) + 2 CH4(g) + 3 HF(g) → CF3C(O)O* + 7.5 H2(g)", "rev-vdW-DF2": 3.28, "r²SCAN+rVV10": 3.4, "optB88-vdW": 3.06, "RPBE": 4.73, "range": "1.67 eV, 46% of their mean size (0.34 eV without RPBE)", "signs": "agree"}, "in_rev-vdW-DF2": {"bonded": "O to 1 Ru (×2)", "bonds_to_the_slab_Å": {"O1–Ru(s)": [2.11], "O3–Ru(s)": [2.11]}, "own_bonds_Å": {"O1–C2": 1.26, "C2–O3": 1.26, "C2–C4": 1.55, "C4–F5": 1.36, "C4–F6": 1.34, "C4–F7": 1.34}, "bader_charge_e": -0.64, "bader_charges_e": {"O1": -1.11, "C2": 1.62, "O3": -1.11, "C4": 1.8, "F5": -0.61, "F6": -0.62, "F7": -0.62}, "work_function_eV": {"clean": 5.3, "with_it": 5.61}, "d_band_centre_of_the_bonded_atoms_when_clean_eV": -1.46, "largest_move_of_a_slab_atom_Å": 0.06, "wavenumbers_cm-1": "14 23 55 101 117 141 164 272 322 470 471 500 595 704 730 830 1090 1151 1158 1368 1534", "structure_Å": "O1 0.00 0.00 2.13; C2 0.57 -0.98 2.69; O3 1.12 -1.98 2.13; C4 0.64 -0.93 4.23; F5 1.72 -0.19 4.60; F6 0.77 -2.16 4.76; F7 -0.46 -0.36 4.75; Ru(s) -0.12 0.19 0.03; Ru(s) 1.24 -2.16 0.03"}, "run_times": ["a search for a fragment's poses with the learned potential PET-MAD (71 atoms): 637 s on 16 vCPUs (Intel Xeon).", "relaxations with a learned potential, and not DFT (71 atoms): 23 s on one shared H100.", "rev-vdW-DF2 relaxation of a slab, 5 runs (64 to 71 atoms): 29 to 249 s each on 16 vCPUs (AMD EPYC, Intel Xeon).", "rev-vdW-DF2 single point on a slab, with a search for lower electronic states, 3 runs (64 to 71 atoms): 18 to 705 s each on 16 vCPUs (AMD EPYC, Intel Xeon).", "r²SCAN+rVV10 single point on a slab, with a search for lower electronic states, 2 runs (64 to 71 atoms): 115 to 239 s each on 16 vCPUs (AMD EPYC, Intel Xeon).", "optB88-vdW single point on a slab, with a search for lower electronic states, 2 runs (64 to 71 atoms): 35 to 174 s each on 16 vCPUs (AMD EPYC, Intel Xeon).", "RPBE single point on a slab, with a search for lower electronic states, 2 runs (64 to 71 atoms): 31 to 68 s each on 16 vCPUs (AMD EPYC, Intel Xeon).", "rev-vdW-DF2 force constants of an adsorbate by finite differences in the DFT code, 2 runs (71 atoms): 376 to 696 s each on 16 vCPUs (Intel Xeon)."]}